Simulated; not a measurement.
{"material": "amorphous SiO₂/largely crystalline HfO₂ with an oxide layer of 75% Al and 25% Sr", "family": "dipole layers between amorphous silica and largely crystalline hafnia", "design": {"dopant": "Al", "codopant": "Sr", "share": 25}, "added_cations_1e14_per_cm2": {"Al": 5.44, "Sr": 1.81}, "method": "Learned potentials made this structure. NEP89 quenched the two films, and PET-MAD relaxed them, and then, with every mass set to 25 u, melted the middle of the stack at 5000 K, held it at 3200 K for 4.5 ps, cooled it to 1400 K in 9 ps and then to 100 K, and relaxed it. r²SCAN at 500 eV (PAW, Γ point, dipole correction) then relaxed it for up to 12 steps, towards 0.12 eV/Å. Atoms tagged 0 stayed where the potentials put them, and those tagged 2 moved as one body. The undoped stacks' and crystalline oxides' values were calculated beforehand in the DFT code, with the same PAW files. A threshold shift is the vacuum step of a blank, which is the same stack with a layer of HfO₂, less this stack's.", "check_against_measurements": "This method missed its check: for six elements, differences between mean shifts were 0.32 V off, where 0.25 was allowed and predicting no change gives 0.44. That supports a large change's direction, and not its size. The other quantities are unchecked. Measured with Al alone, in other stacks: +40 mV for each 10¹⁴/cm² (Suarez-Segovia et al., IEEE Electron Device Letters), and +0.12 V for 0.56 nm of its oxide (Zheng et al., IEEE Transactions on Electron Devices, 2022). Measured with Sr alone, in other stacks: the most negative of five caps of unknown dose (Kirsch et al., Applied Physics Letters, 2008), whose shifts were 0.25 to 0.6 V in size (Sivasubramani et al., VLSI Symposium 2007).", "limits": "There is no silicon channel, gate metal or fixed charge, and the layer was put at the interface by hand. The potentials have no explicit long-range electrostatics. PET-MAD's energies favour large dipoles more than r²SCAN's do, so it probably exaggerates differences between layers. The slab's free faces can set its gap. The melt's height is fixed by an assumed volume for each oxide, which the added thickness mostly repeats.", "note": "This is one small glass. Its step scatters from glass to glass by 0.6 to 1.2 V, depending on the layer, so only the mean of many is a prediction. A state's shares are as the DFT code divides it among the atoms, and another division would give other shares.", "zero_of_the_shifts": "The blank only adds HfO₂ to HfO₂, which should shift nothing, yet its vacuum step lies 0.26 ± 0.05 V from that of the stack with no layer, for an unknown cause. So the zero of these shifts is unsure by about that much, and those from the blank were mostly more negative than the measured ones. This layer's mean shift is negative from the blank and positive from the stack with no layer, so the calculation doesn't show which way it moves a threshold.", "threshold_shift_of_all_cells_V": {"mean": -0.218, "standard_error": 0.081, "cells": 128, "mean_from_the_stack_with_no_layer": 0.046}, "r2SCAN": {"vacuum_step_hafnia_less_silica_eV": 0.039, "slab_gap_eV": 3.819, "highest_filled_state_shares": {"Si": 0.0, "O": 0.95, "Hf": 0.04, "Sr": 0.0, "Al": 0.01}, "lowest_empty_state_shares": {"Si": 0.17, "O": 0.68, "Hf": 0.01, "Sr": 0.04, "Al": 0.09}, "threshold_shift_V": -1.566, "largest_force_left_eV_per_angstrom": 0.076, "dopants": {"Al": {"effective_coordination_number": 3.95, "oxygen_bond_angstrom": 1.764, "share_of_its_oxygens_on_Si": 0.33, "share_of_its_oxygens_on_Hf": 0.5}, "Sr": {"effective_coordination_number": 4.71, "oxygen_bond_angstrom": 2.48, "share_of_its_oxygens_on_Si": 0.5, "share_of_its_oxygens_on_Hf": 0.2}}, "Si_O_Si_bridges": 43, "oxygens_on_one_Si": 10, "O_O_bonds": 0}, "structure_from_the_learned_potentials": {"cell_angstrom": [10.5, 10.5, 29.0], "elements": "Si Si O O Si O Si O Si Si O O O O O O Si O O Si O O Si O O O O O Si O O O O Si O O Si Si O O Si O Si Si O O Si Si O O O O O O Si O O O O O O O Si O O Si O Si Si O O Si O O O Hf Hf O Hf Hf O Hf Hf O O O O O O Hf O O O O O O O O O Hf Hf O O O Hf Hf O O O Hf O O O O Hf O Hf O O Hf Hf O Hf Hf Hf Hf O O O O O Hf O Hf O O O O O Hf O O O Hf Sr O O Al O O Al Al Al O O O Al O O O O Sr Al", "tags": "1010111100011110001000011011000000011001111000111010100111000110000100011122122211121221221112212221211211121222212111221211212111222211212111221111111111111111111", "positions_angstrom": [[8.798, 6.061, 12.912], [3.743, 7.962, 6.319], [9.258, 9.912, 13.444], [6.683, 7.696, 8.214], [8.929, 8.921, 12.221], [1.191, 7.759, 9.694], [3.511, 9.739, 12.806], [2.751, 5.656, 9.455], [7.82, 4.75, 7.372], [2.595, 2.684, 7.648], [5.491, 1.182, 6.485], [10.079, 5.244, 13.449], [4.869, 7.218, 14.865], [4.446, 1.192, 10.654], [6.178, 9.684, 10.167], [7.615, 5.301, 8.89], [2.109, 6.927, 8.628], [10.08, 1.79, 8.485], [6.117, 6.97, 10.604], [6.416, 6.373, 9.098], [4.412, 10.348, 8.447], [3.906, 3.559, 7.968], [4.159, 0.345, 6.911], [1.36, 1.82, 13.731], [4.508, 8.615, 11.913], [9.396, 4.462, 7.209], [5.879, 2.712, 12.174], [2.382, 0.059, 11.943], [6.806, 7.455, 6.602], [1.114, 6.364, 7.496], [6.284, 1.548, 8.982], [2.072, 2.208, 9.085], [2.573, 7.153, 5.467], [4.028, 4.717, 9.089], [5.128, 5.672, 8.436], [7.965, 5.037, 11.968], [10.483, 8.87, 9.483], [6.64, 1.864, 7.416], [7.368, 5.939, 6.347], [1.597, 6.561, 14.7], [1.081, 2.467, 15.214], [9.449, 7.384, 12.249], [1.841, 1.568, 12.231], [9.496, 8.738, 6.674], [3.752, 9.564, 6.019], [1.523, 3.654, 6.975], [4.475, 2.62, 11.378], [0.76, 1.334, 9.519], [4.581, 4.045, 10.484], [0.493, 5.216, 5.279], [7.239, 8.803, 12.238], [6.892, 3.44, 7.139], [5.512, 5.135, 13.435], [9.544, 8.254, 8.235], [1.056, 6.641, 5.904], [9.5, 9.288, 10.719], [0.845, 10.235, 9.223], [0.647, 1.713, 11.1], [3.296, 7.754, 7.883], [2.926, 1.389, 6.758], [8.011, 1.134, 7.019], [2.643, 8.661, 13.638], [0.351, 5.513, 14.855], [10.473, 7.84, 5.722], [5.292, 7.533, 5.986], [9.605, 1.288, 6.991], [10.063, 10.273, 6.609], [5.346, 0.416, 9.594], [0.107, 3.94, 6.271], [7.954, 8.522, 6.132], [10.096, 2.412, 5.882], [5.995, 8.498, 11.228], [3.571, 9.521, 18.971], [8.594, 9.263, 19.916], [1.91, 3.955, 21.904], [8.63, 0.454, 23.286], [9.641, 10.376, 15.6], [4.628, 7.46, 21.71], [3.383, 0.456, 23.295], [6.044, 2.206, 22.185], [8.615, 2.054, 19.285], [1.748, 9.036, 18.184], [1.8, 2.375, 18.31], [9.881, 3.958, 21.7], [3.548, 1.926, 19.188], [9.88, 0.457, 21.704], [4.679, 2.21, 23.662], [5.787, 9.138, 20.137], [4.629, 0.46, 21.708], [0.797, 5.706, 22.186], [0.48, 5.648, 20.049], [9.856, 6.142, 15.924], [4.427, 0.26, 13.541], [9.878, 7.458, 21.7], [1.909, 7.458, 21.905], [7.53, 1.15, 16.071], [9.927, 2.209, 23.66], [7.487, 9.207, 23.709], [7.486, 5.702, 23.714], [6.973, 5.678, 18.262], [6.044, 9.206, 22.188], [10.175, 1.792, 15.609], [7.821, 6.648, 14.069], [2.236, 2.207, 23.721], [9.437, 7.552, 19.569], [9.788, 0.309, 19.493], [5.551, 5.685, 19.939], [2.238, 9.207, 23.72], [0.652, 9.136, 20.008], [3.382, 7.457, 23.297], [7.159, 0.456, 21.894], [4.629, 3.964, 21.71], [1.909, 0.457, 21.907], [2.682, 7.145, 19.124], [0.796, 2.206, 22.189], [5.874, 2.251, 20.133], [7.313, 2.328, 17.74], [0.558, 2.28, 20.047], [9.928, 9.203, 23.66], [8.633, 7.453, 23.286], [9.559, 3.92, 19.54], [7.486, 2.204, 23.709], [4.935, 0.424, 19.595], [4.53, 7.642, 19.587], [0.795, 9.206, 22.188], [1.454, 5.746, 18.378], [7.159, 3.956, 21.895], [8.178, 7.312, 17.905], [5.809, 3.764, 17.94], [1.038, 0.448, 18.237], [7.156, 7.454, 21.902], [3.382, 3.956, 23.296], [9.928, 5.704, 23.657], [8.632, 3.954, 23.285], [8.402, 5.697, 19.832], [0.387, 7.473, 18.032], [4.679, 5.707, 23.672], [5.723, 9.481, 16.326], [2.236, 5.707, 23.716], [4.611, 3.76, 19.548], [2.928, 4.346, 18.622], [5.304, 7.144, 17.83], [4.681, 9.209, 23.666], [6.042, 5.704, 22.193], [3.428, 6.395, 13.016], [8.295, 4.112, 17.878], [0.446, 3.962, 18.042], [6.485, 4.302, 12.328], [2.982, 8.282, 16.571], [9.031, 10.342, 17.595], [8.39, 7.11, 16.1], [7.25, 9.986, 17.052], [1.923, 8.246, 15.164], [0.751, 9.31, 15.893], [1.057, 4.097, 15.152], [3.014, 2.73, 12.054], [4.749, 8.077, 16.395], [6.986, 5.906, 16.207], [6.427, 0.54, 18.296], [8.168, 8.88, 15.744], [2.176, 2.166, 16.354], [6.558, 10.461, 14.176], [6.214, 6.154, 14.676]]}, "structure_after_r2SCAN": {"cell_angstrom": [10.5, 10.5, 29.0], "elements": "Si Si O O Si O Si O Si Si O O O O O O Si O O Si O O Si O O O O O Si O O O O Si O O Si Si O O Si O Si Si O O Si Si O O O O O O Si O O O O O O O Si O O Si O Si Si O O Si O O O Hf Hf O Hf Hf O Hf Hf O O O O O O Hf O O O O O O O O O Hf Hf O O O Hf Hf O O O Hf O O O O Hf O Hf O O Hf Hf O Hf Hf Hf Hf O O O O O Hf O Hf O O O O O Hf O O O Hf Sr O O Al O O Al Al Al O O O Al O O O O Sr Al", "tags": "1010111100011110001000011011000000011001111000111010100111000110000100011122122211121221221112212221211211121222212111221211212111222211212111221111111111111111111", "positions_angstrom": [[8.858, 5.685, 12.896], [3.743, 7.962, 6.319], [9.31, 9.424, 13.611], [6.683, 7.696, 8.214], [8.957, 8.598, 12.284], [1.204, 7.744, 9.693], [3.526, 9.488, 12.952], [2.75, 5.654, 9.428], [7.82, 4.75, 7.372], [2.595, 2.684, 7.648], [5.491, 1.182, 6.485], [10.164, 4.881, 13.407], [4.964, 6.691, 14.965], [4.269, 1.171, 10.528], [6.107, 9.691, 10.275], [7.615, 5.301, 8.89], [2.109, 6.927, 8.628], [10.08, 1.79, 8.485], [6.126, 6.933, 10.595], [6.416, 6.373, 9.098], [4.412, 10.348, 8.447], [3.906, 3.559, 7.968], [4.159, 0.345, 6.911], [1.356, 1.501, 13.792], [4.537, 8.426, 12.005], [9.396, 4.462, 7.209], [5.89, 2.457, 11.959], [2.436, -0.173, 12.05], [6.806, 7.455, 6.602], [1.114, 6.364, 7.496], [6.284, 1.548, 8.982], [2.072, 2.208, 9.085], [2.573, 7.153, 5.467], [4.028, 4.717, 9.089], [5.128, 5.672, 8.436], [8.064, 4.669, 11.904], [10.478, 8.824, 9.517], [6.64, 1.864, 7.416], [7.368, 5.939, 6.347], [1.688, 6.076, 14.648], [1.054, 1.988, 15.328], [9.396, 7.036, 12.184], [1.887, 1.345, 12.305], [9.496, 8.738, 6.674], [3.752, 9.564, 6.019], [1.523, 3.654, 6.975], [4.405, 2.542, 11.34], [0.772, 1.306, 9.527], [4.449, 4.006, 10.507], [0.493, 5.216, 5.279], [7.271, 8.624, 12.253], [6.892, 3.44, 7.139], [5.606, 4.679, 13.465], [9.544, 8.254, 8.235], [1.056, 6.641, 5.904], [9.555, 9.104, 10.822], [0.792, 10.207, 9.22], [0.735, 1.564, 11.132], [3.296, 7.754, 7.883], [2.926, 1.389, 6.758], [8.011, 1.134, 7.019], [2.724, 8.337, 13.768], [0.417, 5.061, 14.844], [10.473, 7.84, 5.722], [5.292, 7.533, 5.986], [9.605, 1.288, 6.991], [10.063, 10.273, 6.609], [5.325, 0.416, 9.611], [0.107, 3.94, 6.271], [7.954, 8.522, 6.132], [10.096, 2.412, 5.882], [5.993, 8.431, 11.271], [3.613, 8.723, 19.104], [8.642, 8.512, 20.059], [1.935, 3.155, 22.044], [8.654, -0.346, 23.426], [9.665, 9.786, 15.761], [4.653, 6.66, 21.851], [3.408, -0.344, 23.436], [6.069, 1.405, 22.326], [8.648, 1.302, 19.493], [1.785, 8.262, 18.334], [1.833, 1.628, 18.443], [9.905, 3.158, 21.84], [3.599, 1.145, 19.286], [9.904, -0.343, 21.844], [4.704, 1.409, 23.802], [5.803, 8.328, 20.284], [4.654, -0.34, 21.848], [0.821, 4.906, 22.326], [0.509, 4.867, 20.197], [9.931, 5.681, 15.916], [4.471, -0.02, 13.694], [9.903, 6.657, 21.841], [1.934, 6.658, 22.046], [7.54, 0.442, 16.325], [9.952, 1.408, 23.8], [7.512, 8.407, 23.85], [7.511, 4.902, 23.855], [7.008, 4.931, 18.351], [6.069, 8.406, 22.328], [10.192, 1.202, 15.676], [7.858, 6.181, 14.068], [2.261, 1.406, 23.862], [9.471, 6.803, 19.719], [9.848, -0.437, 19.648], [5.595, 4.907, 20.07], [2.262, 8.407, 23.861], [0.687, 8.362, 20.144], [3.406, 6.656, 23.438], [7.183, -0.344, 22.034], [4.654, 3.163, 21.85], [1.934, -0.344, 22.048], [2.71, 6.373, 19.237], [0.821, 1.406, 22.33], [5.924, 1.487, 20.229], [7.254, 1.572, 18.024], [0.6, 1.506, 20.176], [9.953, 8.402, 23.8], [8.658, 6.652, 23.427], [9.574, 3.16, 19.685], [7.51, 1.404, 23.849], [4.952, -0.383, 19.745], [4.563, 6.832, 19.733], [0.82, 8.405, 22.329], [1.469, 4.969, 18.529], [7.184, 3.156, 22.036], [8.193, 6.619, 18.045], [5.792, 3.054, 18.068], [1.122, -0.305, 18.376], [7.18, 6.654, 22.042], [3.406, 3.156, 23.437], [9.952, 4.903, 23.797], [8.657, 3.153, 23.425], [8.418, 4.95, 19.933], [0.41, 6.699, 18.168], [4.703, 4.907, 23.812], [5.764, 8.763, 16.594], [2.26, 4.907, 23.857], [4.628, 2.991, 19.691], [2.92, 3.563, 18.82], [5.302, 6.344, 17.944], [4.705, 8.408, 23.807], [6.066, 4.904, 22.334], [3.579, 6.052, 13.054], [8.288, 3.334, 18.028], [0.438, 3.208, 18.178], [6.621, 3.928, 12.35], [3.009, 7.614, 16.67], [9.113, 9.63, 17.764], [8.45, 6.513, 16.26], [7.33, 9.242, 17.277], [1.989, 7.733, 15.24], [0.765, 8.694, 15.996], [0.993, 3.622, 15.278], [3.025, 2.56, 12.179], [4.774, 7.376, 16.578], [7.087, 5.268, 16.257], [6.518, -0.281, 18.548], [8.203, 8.252, 15.891], [2.147, 1.635, 16.456], [6.479, 9.743, 14.493], [6.311, 5.631, 14.749]]}, "run_times": ["melt and quench of 2 cells with the learned potential PET-MAD, 64 runs (163 atoms): 3,071 to 5,896 s each on 4 vCPUs (AMD EPYC, Intel Xeon).", "r²SCAN relaxation, 128 runs (163 atoms): 116 to 960 s each on 16 vCPUs (AMD EPYC, Intel Xeon).", "HSE06 single point, 4 runs (163 atoms): 497 to 855 s each on 16 vCPUs (AMD EPYC, Intel Xeon)."]}